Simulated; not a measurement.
{"formula": "MnC2O4·2H2O", "space_group": "C2/c", "property": "relaxed structure and formation energy", "method": {"name": "r²SCAN+U+rVV10 (U = 1.7 eV on Mn)", "program": "dft", "known_error": "On molecular and organic crystals with hydrogen in our tests, none with a Hubbard U, it put 14 formation energies 0.1 eV per atom below their measured enthalpies, and made volumes 5% too small, on average. Its competing phases and elements may have used one too. Put on one zero, their energies agreed within 0.13 meV per atom in nine of ten, but about one magnetic run in fifty ended in another state."}, "notes": ["The hull is built from a list of measured and predicted phases of these elements, in the same method. Most of those were relaxed by a learned potential and then loosely by DFT, which in a few left the potential's cell as it was.", "The energies of the metals with a U, and of O₂, F₂ and Cl₂, each have a shift that is fitted to measured formation enthalpies.", "The formation energy leaves out zero-point energy, which matters with so much hydrogen.", "A label such as H1 counts that element's sites, in the structure's order.", "The formation energy is relative to Mn's fitted energy, H₂ molecules, graphite and O₂'s fitted energy.", "Our list of phases has no other structure of this formula, so none was compared.", "Its gap is called direct or indirect in the zone of the magnetic cell, which is twice as large as the crystal's primitive cell and folds its bands.", "In our tests on oxides of divalent Mn or Ni, the gap in r²SCAN with a U was mostly too narrow, by up to 1.8 eV.", "r²SCAN+U+rVV10 can choose the wrong magnetic order, or give one to a crystal that really has none."], "values": {"formation_energy_eV_per_atom": -1.324, "energy_above_hull_meV_per_atom": 49, "band_gap_eV": 2.56, "gap_is_direct": false, "least_direct_gap_eV": 2.57, "density_g_per_cm3": 2.45, "volume_Å3_per_atom": 9.33, "magnetic_order": "antiferromagnetic", "kind_of_order_is_decided_in_this_method": true, "net_moment_μB_per_formula_unit": 0.0, "dimensions_of_bonding": 1, "is_polar": false, "nearest_neighbours_Å": {"H–O": 0.98, "C–O": 1.25, "Mn–O": 2.17}, "neighbours": {"Mn": "6 O (2 at 2.17, 2 at 2.19 and 2 at 2.20 Å) [MnO₆ octahedron, angles 76 to 104°]", "H1 and H2": "1 O at 0.98 Å, facing 1 O at 1.78 to 1.81 Å (O–H···O 153 to 160°)", "C": "2 O at 1.25 and 1.26 Å (126° apart) and 1 C at 1.56 Å", "O1 and O2": "1 C at 1.25 to 1.26 Å and 1 Mn at 2.17 to 2.19 Å (C–O–Mn 115°)", "O3": "2 H at 0.98 Å (108° apart) and 1 Mn at 2.20 Å"}, "lowest_mixture_of_other_formulas": [{"formula": "H2O", "space_group": "R-3", "share_of_atoms": 0.462, "formation_energy_eV_per_atom": -1.085, "structure_is_from": "the Materials Project"}, {"formula": "MnCO3", "space_group": "R-3c", "share_of_atoms": 0.385, "formation_energy_eV_per_atom": -1.842, "structure_is_from": "the Materials Project"}, {"formula": "CO2", "space_group": "Pa-3", "share_of_atoms": 0.115, "formation_energy_eV_per_atom": -1.419, "structure_is_from": "the Materials Project"}, {"formula": "C", "share_of_atoms": 0.038}], "energy_above_that_mixture_meV_per_atom": 49}, "measured": ["Measured at an unlisted temperature: a = 11.765 Å, b = 5.655 Å, c = 9.637 Å and β = 125.84° (Soleimannejad et al., Acta Crystallographica E, 2007; COD 2214967). The relaxed volume is 6.7% smaller. In the measured cell, the relaxed fractional coordinates put every atom within 0.15 Å of its measured place.", "Measured: volume 10.07 Å³/atom (293 K, diffraction).", "Measured: volume 9.98 Å³/atom (diffraction)."], "structure": {"cell": {"a": 11.062, "b": 5.664, "c": 9.366, "beta": 124.23}, "sites": [["Mn", "4e", 0, 0.0549, 0.25], ["H", "8f", 0.1774, 0.1636, 0.1474], ["H", "8f", 0.2236, 0.3822, 0.6508], ["C", "8f", 0.0513, 0.444, 0.8503], ["O", "8f", 0.0884, 0.3589, 0.4245], ["O", "8f", 0.0892, 0.2464, 0.9229], ["O", "8f", 0.1929, 0.0577, 0.2388]], "relaxed_in": "r²SCAN+U+rVV10 (U = 1.7 eV on Mn)", "before_relaxation": {"source": "a measured one from the Crystallography Open Database", "space_group": "C2/c", "cell": {"a": 11.765, "b": 5.655, "c": 9.637, "beta": 125.84}, "sites": [["Mn", "4e", 0, 0.069, 0.25], ["H", "8f", 0.1696, 0.1569, 0.1505], ["H", "8f", 0.2346, 0.3863, 0.6532], ["C", "8f", 0.0507, 0.4298, 0.8502], ["O", "8f", 0.0871, 0.3722, 0.4233], ["O", "8f", 0.0881, 0.2323, 0.9224], ["O", "8f", 0.182, 0.0658, 0.2412]]}}, "notes_on_the_results": {"notes": ["DFT reaches this structure both by itself and after a learned potential has taken the relaxation's first steps. No distortion of lower symmetry was looked for, except any that an order of spins or orbitals brings, so the crystal may be unstable against one.", "Its volume ends 7% smaller than in the measured structure from which it began. The calculation leaves out thermal and zero-point expansion.", "The strongest bonds, judged by their lengths, form chains, and the shortest contact between those is H–O at 1.78 Å. Between atoms other than H it is O–O at 2.72 Å.", "Occupations of the d shells' natural orbitals, out of 1 for each spin, with U = 1.7 eV on Mn: Mn, majority 1.00 × 3, 0.99 × 2 and minority 0.09, 0.08, 0.02, 0.01 × 2."]}, "run_times": {"relaxation_and_ground_state": ["The learned potential PET-OMat, first guess at the structure, which DFT may not use (26 atoms): 9 s on 4 vCPUs (AMD EPYC).", "r²SCAN+U+rVV10 single point, 14 runs (spin-polarised): from 7 s (26 atoms, 48 k-points, light settings) to 15 s (52 atoms, 24 k-points, light settings) on 16 vCPUs (AMD EPYC), summing to 2.3 min.", "r²SCAN+U+rVV10 relaxation, 7 runs (spin-polarised): from 8 s (26 atoms, 30 k-points, 2 steps) to 62 s (52 atoms, 96 k-points, 4 steps) on 16 vCPUs (AMD EPYC), summing to 2.7 min.", "r²SCAN+U+rVV10 single point with band energies, 2 runs (52 atoms, 96 k-points, spin-polarised): 35 s (bands at 22 k-points) and 69 s (bands at 91 k-points) on 16 vCPUs (AMD EPYC).", "Together these used 1.8 vCPU-hours."]}}